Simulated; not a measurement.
{"formula": "NiAl", "space_group": "Pm-3m", "property": "dilute substitutional solute", "of": {"solute": "Fe"}, "method": {"name": "r²SCAN supercell, relaxed in a fixed cell and corrected for its strain", "program": "dft", "known_error": "In pure non-magnetic metals, plain r²SCAN missed 22 measured heats of solution by 0.13 eV on average and up to 0.5, 32 changes of volume by 0.6 Å³ and up to 3.8, with transition metals' the worst, and 18 bindings with a vacancy by 0.07 eV and up to 0.2, and all three heats at saturation were 0.3 to 0.7 eV too high; no compound was checked."}, "notes": ["One atom of Fe took the place of one of Ni or Al in a supercell of 64 atoms that repeats every 9.9 Å, and the atoms were relaxed in the fixed cell. Each of two unlike sites was calculated.", "No site between the atoms was calculated. Each relaxation kept its starting symmetry, so a lower form with less would have been missed. Zero-point motion and the entropy of vibrations are left out."], "caution": "The crystal's structure or ground state is in some doubt; see the notes after the results.", "structure": {"cell": {"a": 2.863}, "sites": [["Ni", "1a", 0, 0, 0], ["Al", "1b", 0.5, 0.5, 0.5]], "relaxed_in": "r²SCAN", "starting_structure": "a measured one from the Crystallography Open Database"}, "values": {"replaces": "Ni", "heat_of_solution_from_its_element_eV": 0.12, "chemical_potential_of_the_replaced_atom_for_that_heat_from_its_element_eV": -0.83, "heat_of_solution_at_saturation_eV": 0.2, "change_of_volume_Å3_per_solute_atom": 0.7, "solute_moment_μB": 1.5}, "ground_state": {"method": "r²SCAN", "program": "dft", "energy_above_hull_meV_per_atom": 0, "magnetic_order": "none"}, "notes_on_the_results": {"notes": ["Its heat of solution on Ni is 0.12 eV, counted from ferromagnetic bcc Fe (space group Im-3m). That is for the growth of the host that favours the solute most, with a chemical potential, counted from the element at 0 K, of −0.83 eV for Ni, in equilibrium with solid Ni₃Al₄ from the Materials Project. It would be 0.22 eV on Al, in the growth that favours each. So those differences aren't site preferences. In a growth in which the host is poorest in Ni, the Fe prefers the site of Ni to that of Al by 0.72 eV. In a growth in which the host is poorest in Al, the Fe prefers the site of Al to that of Ni by 0.52 eV. At saturation the heat on Ni is 0.20 eV, with chemical potentials, counted from the elements at 0 K, of −0.08 eV for Fe and −0.83 eV for Ni, in equilibrium with solid Ni₃Al₄ from the Materials Project and solid Fe₂Al from Alexandria. That heat depends on how stable solid Fe₂Al really is, for which only a predicted structure was used. The higher that is, the less dissolves. r²SCAN puts the magnetic metal Fe too low in energy beside many of its compounds, so a heat that is counted from it may be some tenths of an eV too high, above all where the solute loses its moment.", "Relaxing moves the nearest atoms: 8 Al by 0.01 Å inwards on average; 6 Ni by 0.01 Å outwards on average. By the cell's stress and the host's bulk modulus, each atom of Fe would swell the crystal by 0.7 Å³, or 6% of a mean atom's volume. The Fe has a moment of 1.49 μB. A real solute's may fluctuate or be screened, which this calculation can't show, and its size and heat depend on it. The cell has a net moment of 2.06 μB, along the solute's.", "The remaining notes are on the crystal's structure and ground state.", "Learned potentials relaxed some other structures of this formula and put them higher, and DFT didn't calculate them, so one may still be lower."]}, "run_times": {"this_property": ["Choice of a supercell: 3 s on 16 vCPUs (Intel Xeon).", "r²SCAN single point, 3 runs (2 atoms, 6,912 k-points): 9 to 10 s each on 4 vCPUs (Intel Xeon), summing to 28 s.", "r²SCAN single point, 4 runs (64 atoms, spin-polarised): from 16 s (3×3×3 k-mesh) to 66 s (6×6×6 k-mesh) on 16 vCPUs (AMD EPYC), summing to 2.9 min.", "r²SCAN relaxation in a fixed cell, 6 runs (64 atoms, 3×3×3 k-mesh): from 12 s (2 steps) to 25 s (spin-polarised, 4 steps) on 16 vCPUs (AMD EPYC), summing to 1.9 min.", "Together these used 79 vCPU-minutes.", "Its runs, timed or not, include those on the perfect crystal, but not any shared ones behind its elements' energies and its competing phases."]}}